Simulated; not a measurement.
{"material": "amorphous Si₆₇La₃₃ oxynitride with 55% N", "nominal_atomic_percent": {"La": 13.53, "N": 32.45, "O": 26.55, "Si": 27.47}, "how_its_cells_were_made": "The learned potential PET-MAD-S 1.6 cooled 6 melts of about 101 atoms (starting temperature 3500 to 4100 K) at 76 to 90 K/ps, with its pressure corrected to DFT's, to 45% of their starting temperature, and then to 300 K in a few ps. VASP, in r²SCAN+rVV10 without spin, then relaxed each glass's atoms and volume at 0 K. Springs kept the hot anions from pairing. So fast a quench leaves more disorder than a real glass has, and the composition may really crystallise or unmix.", "cell": "Number 3 of 6. One cell's values scatter about the glass's.", "atoms_in_the_cell": {"La": 13, "N": 33, "O": 26, "Si": 28}, "structure": {"method": "A learned potential's quench, last relaxed in r²SCAN+rVV10 by our DFT code.", "cubic_cell_side_angstrom": 11.034, "positions_angstrom": {"La": [[9.33, 0.21, 3.48], [5.98, 5.81, 3.1], [5.87, 0.48, 7.35], [3.45, 0.89, 10.08], [3.81, 8.66, 0.68], [7.81, 6.72, 6.56], [0.68, 10.84, 6.61], [9.91, 1.01, 10.58], [6.92, 8.88, 9.5], [10.86, 4.92, 7.29], [10.08, 6.25, 3.13], [3.34, 3.81, 5.68], [3.79, 3.34, 1.66]], "N": [[5.69, 1.36, 0.61], [1.27, 6.95, 3.11], [9.25, 7.69, 9.57], [8.61, 7.76, 1.46], [4.9, 1.64, 5.51], [5.94, 7.44, 5.19], [9.22, 0.44, 6.22], [10.88, 9.94, 9.12], [7.47, 2.34, 7.53], [4.66, 9.63, 9.54], [2.42, 10.34, 8.25], [5.62, 4.55, 8.46], [2.28, 8.08, 9.51], [8.08, 9.45, 4.7], [5.79, 0.85, 3.27], [7.79, 4.45, 1.77], [3.37, 3.38, 10.13], [9.72, 3.18, 5.85], [3.95, 7.92, 7.23], [1.29, 4.53, 1.72], [9.81, 3.55, 3.35], [7.64, 2.32, 4.75], [0.54, 1.41, 4.42], [5.16, 9.83, 5.18], [0.72, 8.91, 5.12], [5.39, 4.75, 0.34], [1.09, 5.03, 9.9], [8.34, 1.65, 1.75], [9.68, 8.86, 6.91], [7.43, 3.24, 10.11], [2.71, 6.62, 0.66], [1.9, 10.28, 0.04], [10.15, 6.43, 5.55]], "O": [[2.02, 0.95, 2.02], [1.0, 4.13, 5.13], [1.93, 3.65, 7.72], [10.72, 10.83, 1.58], [2.98, 0.14, 4.34], [0.96, 2.2, 9.72], [0.36, 7.45, 7.69], [7.77, 5.9, 10.59], [5.39, 1.68, 9.13], [7.28, 9.69, 7.28], [6.18, 7.07, 8.21], [2.88, 2.65, 3.69], [3.29, 8.1, 4.46], [7.68, 0.47, 9.9], [10.29, 5.99, 0.55], [7.84, 5.16, 4.6], [5.44, 3.63, 3.73], [4.43, 5.59, 6.36], [3.72, 5.9, 9.21], [10.16, 3.37, 0.58], [8.39, 4.84, 7.88], [6.27, 8.49, 2.94], [6.11, 8.3, 0.54], [7.48, 10.34, 1.67], [3.61, 5.43, 2.89], [1.88, 9.46, 2.6]], "Si": [[6.5, 8.91, 4.52], [8.96, 3.25, 1.82], [4.63, 0.26, 4.49], [10.26, 8.47, 8.53], [1.77, 8.34, 3.89], [5.99, 2.24, 4.33], [4.83, 6.22, 7.81], [1.86, 3.52, 9.35], [2.29, 6.43, 10.09], [0.25, 4.67, 0.43], [7.08, 4.56, 0.22], [2.04, 1.31, 3.64], [4.64, 4.49, 9.86], [7.22, 3.79, 8.42], [6.62, 1.69, 10.24], [8.53, 9.93, 6.28], [3.5, 8.96, 8.48], [1.44, 9.64, 9.57], [6.75, 0.84, 1.79], [10.84, 7.84, 6.09], [1.28, 10.56, 1.55], [7.25, 8.7, 1.63], [10.99, 3.02, 4.61], [8.58, 3.73, 4.58], [8.52, 1.99, 6.3], [2.2, 5.91, 2.14], [4.44, 8.2, 5.63], [9.0, 6.89, 0.0]]}}, "density": {"method": "The volume that VASP's r²SCAN+rVV10 gave after the learned potential's quench.", "known_error": "It was 4% from the measured density (root mean square) in 45 oxide glasses and dense films.", "g_per_cm3": 4.29}, "thermal_conductivity": {"method": "Calculated by the harmonic theory of Allen and Feldman, in r²SCAN+rVV10 without spin, by our plane-wave PAW DFT code. That relaxed the cell's atoms again at its volume, to 0.003 eV/Å, and found its force constants by perturbation theory, at 500 eV and Γ. They were interpolated to 4×4×4 wavevectors, with the long-ranged forces of the Born charges. A mode's diffusivity sums its couplings to the others by the heat flux, and we gave that sum's delta function a Gaussian's standard deviation of 1.4 meV, which is four spacings of the lower half of the modes. The modes have Bose–Einstein statistics, and the structure is frozen at every temperature. Anharmonicity, the long free paths of sound waves, any electrons' heat and a film's interfaces are left out.", "known_error": "It usually reads low, and it failed its check on films. For about 55 bulk oxide glasses at room temperature, it gave a median 0.8 of the measured value, and 0.65 to 1.1 for eight in ten. About a quarter of those were measured as diffusivities, which we multiplied by our own heat capacities. For 19 oxide and nitride films the median was 0.8 too, but that range was 0.5 to 1.6, and it predicted the changes between one laboratory's films no better than assuming none. In–Zn and In–Ga–Zn oxides read 0.45 to 0.75, and no oxide of Hf or Zr could be checked. Other temperatures are nearly unchecked, and the cold values can be much lower still, as Si₃N₄'s was at 100 K.", "at_300_k_w_per_m_k": 0.77, "along_x_y_and_z_at_300_k_w_per_m_k": [0.78, 0.71, 0.821], "by_temperature_w_per_m_k": {"100 K": 0.342, "150 K": 0.499, "200 K": 0.617, "250 K": 0.704, "300 K": 0.77, "400 K": 0.859, "500 K": 0.913, "600 K": 0.947}}, "dielectric_response": {"method": "Perturbation theory in r²SCAN+rVV10 by our DFT code, on a shifted 2×2×2 mesh, with the ions' part from the harmonic modes at Γ. One soft mode can dominate that part in a cell.", "known_error": "These weren't themselves checked against measurements. In 356 oxide cells both constants were a median 2% above those of a method in VASP, whose static constant erred by about 25% against measured oxides. That one was 1.6 to 1.8 times too high for five of nine films with much La or Zr, and only 0.4 to 0.6 of the four highest measured constants, those of Nb₂O₅, SrTa₂O₆, LaLuO₃ and a bismuth borate.", "electronic_dielectric_constant": 4.04, "static_dielectric_constant": 14.0, "mean_born_charges_e": {"La": 4.05, "N": -2.54, "O": -2.23, "Si": 3.18}}, "run_times": ["r²SCAN+rVV10 relaxation, perturbation theory with a field and Allen–Feldman sums in our DFT code (100 atoms): 426 s on 16 vCPUs (AMD EPYC)."]}